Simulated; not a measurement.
{"formula": "Sr2RhHfO6", "space_group": "Fm-3m", "property": "magnetic ordering temperature, exchange couplings and magnons", "method": {"name": "r²SCAN linear response, with a classical Monte Carlo", "program": "The DFT code and UppASD 6.0.2"}, "notes": ["These values belong to the calculated collinear order, which may well not be the real one, and another order would have others.", "The spins are turned slightly, with all the electrons free to relax, and the energy is mapped on E = −Σ J e·e over pairs of unit vectors, so a positive J favours parallel spins.", "The Curie–Weiss temperature is much rougher than an ordering temperature, and can have the wrong sign where couplings compete.", "A coupling's neighbours are the number of such pairs that an atom of its first site has, on average.", "The values leave out spin–orbit coupling.", "The remaining notes are on the crystal's structure and ground state.", "Without a U, r²SCAN can turn an insulating oxide or halide with moments into a metal.", "The magnetic orders were compared without spin–orbit coupling, which is strong on Rh, and can change which is lowest.", "r²SCAN can give a metal moments that are too large, or that the real one lacks, and can choose the wrong order."], "caution": "Some of these results are doubtful; see the notes after them.", "values": {"curie_temperature_K": 227, "mean_field_temperature_K": 314, "curie_weiss_temperature_K": 314, "model_keeps_the_order": true, "magnon_bandwidth_meV": 228, "spin_wave_stiffness_meV_Å2": 528, "exchange_stiffness_pJ_per_m": 1.6, "mean_spins_with_what_they_induce_μB": {"Rh": 1.0}, "chief_couplings": [{"pair": "Rh–Rh", "distance_Å": 5.67, "neighbours": 12, "J_meV": 7.71}, {"pair": "Rh–Rh", "distance_Å": 8.02, "neighbours": 6, "J_meV": 1.14}, {"pair": "Rh–Rh", "distance_Å": 9.82, "neighbours": 24, "J_meV": -0.64}, {"pair": "Rh–Rh", "distance_Å": 12.68, "neighbours": 24, "J_meV": -0.21}]}, "structure": {"cell": {"a": 8.019}, "sites": [["Sr", "8c", 0.25, 0.25, 0.25], ["Rh", "4a", 0, 0, 0], ["Hf", "4b", 0.5, 0.5, 0.5], ["O", "24e", 0.2456, 0, 0]], "relaxed_in": "r²SCAN", "starting_structure": "a calculated one from the Alexandria database"}, "ground_state": {"method": "r²SCAN", "program": "dft", "energy_above_hull_meV_per_atom": 9, "magnetic_order": "ferromagnetic"}, "notes_on_the_results": {"notes": ["An oxide or a halide without a gap is often a false metal, whose couplings can be far from the real crystal's.", "In this calculation it is a metal.", "All of one atom's couplings add up to: Rh +81.2 meV. The model fades them out between 12 and 24 Å, and each sum is of the faded ones, though the chief couplings are given whole.", "In the model this order is stable against every small turn, so no spiral, canting or other order lies lower.", "Moments this small change their size as they turn, which the model leaves out, so the temperatures may be wrong by a factor of two or more.", "The magnons are from linear spin-wave theory without anisotropy. The higher magnons would be broadened by the electrons' spin flips. The model holds these small moments at a fixed size, so its magnons may be far off.", "The response is on a k-mesh of 729 points, with a smearing of 0.1 eV.", "A metal's distant couplings converge slowly. In our test on 142 metals of up to 16 atoms, by the force theorem, a k-mesh 1.5 times as fine, with the couplings faded out by 36 Å, changed the mean-field temperature by a median 1%. It changed those stiffnesses and magnon speeds that we would give as values by a median 3%, and one in ten by over 14%, and it reversed the order's stability against small turns in 9 of the metals.", "The remaining notes are on the crystal's structure and ground state.", "The Rh ions lie on a symmetry axis and, by a rough count from the net moment, may have their d level partly filled. Uniform strains that split it led to no clearly lower state, but no run started from a Jahn–Teller distortion that alternates from ion to ion. So r²SCAN could have missed a gap that needs such a distortion, or an order of the orbitals or charges."]}, "run_times": {"this_property": ["r²SCAN single point with exchange couplings (10 atoms, 9×9×9 k-mesh, spin-polarised): 5.7 min on 4 vCPUs (Intel Xeon).", "UppASD, classical Heisenberg Monte Carlo temperature scan with the model's ground state and spin waves (1 spin and 214 couplings per cell, supercells of some thousands of spins): 3.0 min on 2 vCPUs (Intel Xeon).", "Together these used 29 vCPU-minutes."]}}